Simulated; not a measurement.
{"formula": "MgZnS2", "space_group": "I-42d", "property": "piezoelectric response", "method": {"name": "r²SCAN, from the Berry phases and stresses of strained cells, the Born charges and the vibrations at Γ, at 0 K", "program": "dft", "known_error": "In our tests of r²SCAN on three crystals like wurtzite, d₃₃ was 2 to 20% from the measured one, and a soft crystal's coefficients, or those whose electrons' and atoms' parts largely cancel, can be much further off."}, "notes": ["The coefficients are the independent ones of one domain, in Voigt's notation, with x along a and y in the plane of a and b. e is for a held strain, and d for a free crystal. Both change sign in the inverted crystal.", "The remaining notes are on the crystal's structure and ground state.", "The gap in r²SCAN is typically 20 to 30% too narrow, by our tests."], "values": {"largest_longitudinal_e_C_per_m2": 0.27, "largest_longitudinal_d_pC_per_N": 3.5, "largest_shear_d_pC_per_N": 6.8, "size_of_hydrostatic_d_pC_per_N": 0.0, "largest_longitudinal_g_mV_m_per_N": 52.2, "largest_thickness_coupling_k2_percent": 0.9, "largest_shear_thickness_coupling_k2_percent": 2.2, "largest_clamped_film_e31f_C_per_m2": 0.25, "largest_harvesting_figure_GPa": 0.95, "e_C_per_m2": {"e14": 0.22, "e36": 0.25}, "d_pC_per_N": {"d14": 5.6, "d36": 6.8}, "elastic_constants_GPa": {"C11": 90.1, "C12": 57.5, "C13": 58.6, "C33": 87.3, "C44": 39.2, "C66": 36.7}}, "structure": {"cell": {"a": 5.538, "c": 11.008}, "sites": [["Mg", "4a", 0, 0, 0], ["Zn", "4b", 0, 0, 0.5], ["S", "8d", 0.2652, 0.25, 0.125]], "relaxed_in": "r²SCAN", "starting_structure": "a calculated one from the Alexandria database"}, "ground_state": {"method": "r²SCAN", "program": "dft", "energy_above_hull_meV_per_atom": 27, "magnetic_order": "none"}, "notes_on_the_results": {"notes": ["The longitudinal e is largest in size along (x, y, z) = (0.58, 0.58, 0.58), at +0.27 C/m². Of that, −0.60 comes from the electrons with the atoms held, and +0.87 from the atoms' shifts.", "A plate's most nearly longitudinal thickness vibration has a coupling k² of up to 0.9%, with the plate's normal along (x, y, z) = (0.58, 0.58, 0.57). Along it, the static permittivity with the cell held is 7.3, and the stiffness against stretching is 120 GPa. A shear thickness vibration's k² is up to 2.2%, with the normal along (x, y, z) = (0.71, 0.00, 0.70). Its motion is along (x, y, z) = (0.00, 1.00, 0.00), with an e of 0.23 C/m² in size and a stiffness at zero field of 38.0 GPa. The static permittivity along that normal is 7.4.", "In a film that its substrate holds in the plane, the transverse coefficient e₃₁,f, which is the charge on its faces for a stretch in the plane, is up to 0.25 C/m² in size, with the film's normal along c. With that normal, e₃₁,f is −0.25 C/m² for a stretch along (x, y, z) = (0.71, −0.71, 0.00), against +0.25 for one across that. Of the −0.25, +0.52 comes from the electrons with the atoms held, and −0.77 from the atoms' shifts, to which the vibration at 291 cm⁻¹ (72% S and 19% Zn, by kinetic energy) gives −0.58. The harvesting figure e₃₁,f²/ε is up to 0.95 GPa, with the normal along c, where the film's relative permittivity is 7.4.", "In size, the largest longitudinal d is 3.5 pC/N, along (x, y, z) = (0.58, 0.58, 0.58). The largest voltage coefficient g of a plate with electrodes on its faces, which is d over the free crystal's permittivity, both along its normal, is 52.2 mV m/N, along (x, y, z) = (0.58, 0.58, 0.57). The largest shear coefficient of any cut is 6.8 pC/N in size, with the field along c, and the shear in the plane normal to the field. The crystal isn't polar, so an equal pressure on all sides gives no polarisation."]}, "run_times": {"this_property": ["r²SCAN DFPT Γ-point phonons, permittivity and Born charges with their ground state (8 atoms, 75 k-points, further k-points of its own for the field's response): 22 s on 16 vCPUs (Intel Xeon).", "r²SCAN single point with Berry-phase polarisation, 5 runs (8 atoms, 5×5×5 k-mesh): 15 to 21 s each on 4 vCPUs (Intel Xeon), summing to 87 s.", "Together these used 12 vCPU-minutes."]}}